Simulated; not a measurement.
{"formula": "LaRh2GaSb", "space_group": "P4/nmm", "property": "electric field gradients and quadrupole couplings", "method": {"name": "r²SCAN", "program": "dft", "known_error": "In our tests on 74 crystals, 83 quadrupole couplings of various elements lay typically 10% from the measured ones, and within 25% four times in five, though small ones can be far off."}, "notes": ["The gradients are for atoms at rest. Vzz is the tensor's principal value of largest size. A coupling is the size of eQVzz/h, for the isotope's tabulated quadrupole moment Q (Stone, IAEA, INDC(NDS)-0833, 2021). A site's number counts its element's sites in the structure's order.", "Spin–orbit coupling is left out, which can move the gradients at and beside Sb. In our tests it moved some heavy elements' by next to nothing, and Bi's in Bi₂Se₃ by over half."], "caution": "Some of these results are doubtful; see the notes after them.", "values": {"sites": {"La": {"Vzz_1e21_V_per_m2": 0.18, "asymmetry": 0.0, "isotope": "139La", "quadrupole_coupling_size_MHz": 0.882, "highest_NQR_line_MHz": 0.189}, "Rh1": {"Vzz_1e21_V_per_m2": -3.21, "asymmetry": 0.0}, "Rh2": {"Vzz_1e21_V_per_m2": -1.45, "asymmetry": 0.0}, "Ga": {"Vzz_1e21_V_per_m2": 0.61, "asymmetry": 0.0, "isotope": "69Ga", "quadrupole_coupling_size_MHz": 2.51, "highest_NQR_line_MHz": 1.25}, "Sb": {"Vzz_1e21_V_per_m2": -3.77, "asymmetry": 0.0, "Vzz_axis": "along c (towards a neighbouring Rh)", "isotope": "121Sb", "quadrupole_coupling_size_MHz": 49.6, "highest_NQR_line_MHz": 14.9}}}, "structure": {"origin_choice": 2, "cell": {"a": 4.374, "c": 10.574}, "sites": [["La", "2c", 0.25, 0.25, 0.2608], ["Rh", "2a", 0.75, 0.25, 0], ["Rh", "2c", 0.25, 0.25, 0.6158], ["Ga", "2b", 0.75, 0.25, 0.5], ["Sb", "2c", 0.25, 0.25, 0.8608]], "relaxed_in": "r²SCAN", "starting_structure": "a calculated one from the Open Quantum Materials Database"}, "ground_state": {"method": "r²SCAN", "program": "dft", "energy_above_hull_meV_per_atom": 50, "magnetic_order": "none"}, "notes_on_the_results": {"notes": ["By Löwdin's projections, Sb's p orbital along the axis of Vzz holds 1.13 electrons, and the two across it 1.14 each on average. These counts move charge from anions to cations, so they compare only between sites with like neighbours, and to about 0.03 electron. In our tests an imbalance of under 0.2 electron followed the gradient poorly.", "At La, Rh1, Rh2 and Ga, a coarser mesh of k-points may change the gradient by up to a quarter, or by 0.04 × 10²¹ V/m² where it is small."]}, "run_times": {"this_property": ["r²SCAN single point with electric field gradients, 2 runs (10 atoms): 14 s (968 k-points) and 18 s (1,960 k-points) on 16 vCPUs (AMD EPYC).", "r²SCAN single point (10 atoms, 432 k-points): 32 s on 4 vCPUs (AMD EPYC).", "Together these used 11 vCPU-minutes."]}}